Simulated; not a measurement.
{"formula": "BaCuSeF", "space_group": "P4/nmm", "property": "effective masses", "method": {"name": "r²SCAN without spin–orbit coupling or phonons, as the bare bands' conductivity masses, averaged over each edge's carriers at 300 K", "program": "The DFT code and BoltzTraP2 26.3.1", "known_error": "In our tests against HSE06 with spin–orbit coupling, r²SCAN's mean masses were 8% off for the electrons of 12 semiconductors and 13% off for the holes of nine, which were mostly too light."}, "notes": ["A carrier's mass is the harmonic mean over directions.", "The distance to the next band is the least at one k-point, among the states within 0.1 eV of the edge.", "Spin–orbit coupling splits a degenerate valence top, and can make the holes' density-of-states mass lighter.", "Values are capped at 50 mₑ. A heavier mass is only rough, and the interpolation's noise can make it far too light.", "The remaining notes are on the crystal's structure and ground state.", "r²SCAN puts Cu's and Ag's filled d levels too high, so such a compound's gap is typically 0.6 to 1.1 eV too narrow, and can close."], "structure": {"origin_choice": 2, "cell": {"a": 4.221, "c": 9.174}, "sites": [["Ba", "2c", 0.25, 0.25, 0.3289], ["Cu", "2a", 0.75, 0.25, 0], ["Se", "2c", 0.25, 0.25, 0.8484], ["F", "2b", 0.75, 0.25, 0.5]], "relaxed_in": "r²SCAN", "starting_structure": "a calculated one from the Materials Project"}, "values": {"electron_mass_mₑ": 0.43, "electron_masses_by_direction_mₑ": {"in the ab plane": 0.32, "along c": 1.4}, "electron_density_of_states_mass_mₑ": 0.52, "effective_density_of_conduction_states_at_300_K_per_cm3": 9.4e+18, "conduction_bottom_at": "Γ", "distance_to_the_next_conduction_band_eV": 0.27, "hole_mass_mₑ": 1.0, "hole_masses_by_direction_mₑ": {"in the ab plane": 0.68, "along c": "over 50"}, "hole_density_of_states_mass_mₑ": 3.6, "effective_density_of_valence_states_at_300_K_per_cm3": 1.7e+20, "valence_top_at": "Γ", "distance_to_the_next_valence_band_eV": 0.0}, "ground_state": {"method": "r²SCAN", "program": "dft", "energy_above_hull_meV_per_atom": 0, "magnetic_order": "none"}, "notes_on_the_results": {"notes": ["Holes, whose edge lies at Γ: 0.68 mₑ in the ab plane and 210 along c, with a harmonic mean of 1.02. Their density-of-states mass, with all bands and valleys, is 3.65 mₑ. Two bands meet at the edge."]}, "run_times": {"this_property": ["r²SCAN single point with band energies, 3 runs (8 atoms, 64 k-points): from 7 s (bands at 1 k-point) to 18 s (bands at 81 k-points) on 4 vCPUs, summing to 39 s.", "r²SCAN single point with band energies, 4 runs (8 atoms, 64 k-points): from 7 s (bands at 195 k-points) to 11 s (bands at 320 k-points) on 16 vCPUs, summing to 39 s.", "BoltzTraP2, band interpolation and Boltzmann transport (8 atoms, 4 bands, 538 irreducible k-points): 13 s on 4 vCPUs (Intel Xeon).", "Together these used 14 vCPU-minutes."]}}